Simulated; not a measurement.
{"formula": "Ba2PF", "space_group": "P3m1", "property": "spin–orbit splittings at the band edges", "method": {"name": "r²SCAN with spin–orbit coupling", "program": "dft", "known_error": "In our tests on 11 semiconductors with no atom heavier than tellurium, r²SCAN's split-off energies were typically 5% under the measured ones (in Carrier and Wei, arXiv:cond-mat/0403409), while its gaps are usually too narrow, and its spin splittings have had only one test against measurement (Sakano et al., arXiv:1205.3005)."}, "notes": ["The bands, and so the gap, were made self-consistent with spin–orbit coupling, with no atom moved.", "The remaining notes are on the crystal's structure and ground state.", "The gap in r²SCAN+rVV10 is typically 20 to 30% too narrow, by our tests."], "values": {"r²SCAN_gap_without_the_coupling_eV": 1.39, "r²SCAN_gap_with_the_coupling_eV": 1.38, "valence_top_at": "L", "conduction_bottom_at": "Γ", "valence_spin_splitting_meV": 0, "valence_spin_splitting_coefficient_α_eV_Å": 0.11, "conduction_spin_splitting_meV": 0, "conduction_spin_splitting_coefficient_α_eV_Å": "under 0.05"}, "structure": {"cell": {"a": 4.583, "c": 7.153}, "sites": [["Ba", "1a", 0, 0, 0], ["Ba", "1b", "1/3", "2/3", 0.4779], ["P", "1c", "2/3", "1/3", 0.217], ["F", "1a", 0, 0, 0.6343]], "relaxed_in": "r²SCAN+rVV10", "starting_structure": "a calculated one from the Alexandria database"}, "ground_state": {"method": "r²SCAN+rVV10", "program": "dft", "energy_above_hull_meV_per_atom": 118, "magnetic_order": "none"}, "notes_on_the_results": {"notes": ["Without the coupling, neither edge is a threefold level that lies clear of the other bands, so no split-off energy is given.", "Spins at the valence edge: the band's two branches lie within 1 meV of each other. Near L they part by 2αk, with a linear coefficient α of 0.11 eV Å along [0 1 0] and next to nothing across it. The spins keep mostly to one axis, roughly along [2 1 −2]. Their component along it makes up 100% of their squared length, with each direction of k weighted by its splitting squared. The points that are equivalent to it, or nearly, have other axes, and over them all the share is 68%. Rashba's pattern makes up 48% of the spins' squared length, with the same weights.", "Spins at the conduction edge: the band's two branches lie within 1 meV of each other. Near Γ they have no splitting that is linear in k, or one with a coefficient under 0.05 eV Å. The fit gives about 0.013, which is too small to be resolved here."]}, "run_times": {"this_property": ["r²SCAN single point, 2 runs (4 atoms): 6 s (100 k-points) and 8 s (384 k-points) on 4 vCPUs (AMD EPYC).", "r²SCAN single point with band energies, 2 runs (4 atoms, 100 k-points): 6 s (bands at 21 k-points) and 8 s (bands at 68 k-points) on 4 vCPUs (AMD EPYC).", "r²SCAN+SOC single point with band energies (4 atoms, 100 k-points, with a search for the band edges over many further k-points): 9 s on 16 vCPUs (AMD EPYC).", "Together these used 4.3 vCPU-minutes."]}}